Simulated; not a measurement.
{"series": "addition to dangling bonds, as the cover of the other sites changes (reaction: SiCl₂(g) → SiCl₂*; crystal: Si; face: (001)-2×1; at the two atoms of one dimer (bare Si and bare Si))", "what_changes": "the cover of the other sites", "about": "These values are gathered from the members' own records, and the series may have further members that aren't given here. A pair of members is compared in the methods that have both. The methods disagree on it if two put it in opposite orders, each by more than any stated margin, and it's otherwise too close to tell if one is within that margin. Signs are counted likewise. A percentage is null where the mean size is within the margin. Agreement between methods doesn't show that they're right.", "quantities": [{"quantity": "the largest rise on the whole way from the reactants to the products, any desorption included, in eV", "methods_and_checks": [{"for": ["Cl", "H"], "about": "Plane-wave PAW DFT on slabs in the DFT code, with no zero-point terms. A learned potential proposed the structures, r²SCAN+rVV10 converged them, and any other method is a single point on those. This sort of step missed our check against measurements. Against the measured activation energy of acetylene's sticking on Si(001), with zero-point terms added and the lowest of our mechanisms, r²SCAN+rVV10 was 0.50 eV too low (311% of its size). On the same structures the error was 0.48 eV (302%) in HSE06-D3(BJ), 0.41 eV (255%) in rev-vdW-DF2, 0.01 eV (6%) in RPBE. An apparent activation energy of sticking is only a rough measure of the saddle's energy from the gas. RPBE has no dispersion term, so can put a state that dispersion binds, as it does a large adsorbed molecule, far too high. The methods' agreement is therefore also counted without it. A value “on a cluster” is a hybrid's on the slab, corrected to the named method on a cluster that is cut from it, and so isn't independent of that hybrid's."}, {"for": ["none"], "about": "Plane-wave PAW DFT on slabs in the DFT code, with no zero-point terms. A learned potential proposed the structures, r²SCAN+rVV10 converged them, and any other method is a single point on those. This sort of step missed our check against measurements. Against the measured activation energy of acetylene's sticking on Si(001), with zero-point terms added and the lowest of our mechanisms, r²SCAN+rVV10 was 0.50 eV too low (311% of its size). On the same structures the error was 0.48 eV (302%) in HSE06-D3(BJ), 0.41 eV (255%) in rev-vdW-DF2, 0.01 eV (6%) in RPBE. An apparent activation energy of sticking is only a rough measure of the saddle's energy from the gas. RPBE has no dispersion term, so can put a state that dispersion binds, as it does a large adsorbed molecule, far too high. The methods' agreement is therefore also counted without it."}], "members": [{"member": "Cl", "note": "Its own record lists a doubt. Its barrier counts from a state that already has one of the new bonds, so its saddle is only the later part's. Its saddle is very loose, or another motion's.", "r²SCAN+rVV10": 0.18, "HSE06-D3(BJ)": 0.14, "rev-vdW-DF2": 0.15, "RPBE": 0.13, "ωB97M-V on a cluster": 0.19}, {"member": "H", "note": "Its value was withheld."}, {"member": "none", "note": "No saddle was found.", "r²SCAN+rVV10": 0.0}]}, {"quantity": "the saddle's energy from the gas, in eV", "methods_and_checks": [{"for": ["Cl", "H"], "about": "Plane-wave PAW DFT on slabs in the DFT code, with no zero-point terms. A learned potential proposed the structures, r²SCAN+rVV10 converged them, and any other method is a single point on those. This sort of step missed our check against measurements. Against the measured activation energy of acetylene's sticking on Si(001), with zero-point terms added and the lowest of our mechanisms, r²SCAN+rVV10 was 0.50 eV too low (311% of its size). On the same structures the error was 0.48 eV (302%) in HSE06-D3(BJ), 0.41 eV (255%) in rev-vdW-DF2, 0.01 eV (6%) in RPBE. An apparent activation energy of sticking is only a rough measure of the saddle's energy from the gas. RPBE has no dispersion term, so can put a state that dispersion binds, as it does a large adsorbed molecule, far too high. The methods' agreement is therefore also counted without it. A value “on a cluster” is a hybrid's on the slab, corrected to the named method on a cluster that is cut from it, and so isn't independent of that hybrid's."}, {"for": ["none"], "about": "Plane-wave PAW DFT on slabs in the DFT code, with no zero-point terms. A learned potential proposed the structures, r²SCAN+rVV10 converged them, and any other method is a single point on those. This sort of step missed our check against measurements. Against the measured activation energy of acetylene's sticking on Si(001), with zero-point terms added and the lowest of our mechanisms, r²SCAN+rVV10 was 0.50 eV too low (311% of its size). On the same structures the error was 0.48 eV (302%) in HSE06-D3(BJ), 0.41 eV (255%) in rev-vdW-DF2, 0.01 eV (6%) in RPBE. An apparent activation energy of sticking is only a rough measure of the saddle's energy from the gas. RPBE has no dispersion term, so can put a state that dispersion binds, as it does a large adsorbed molecule, far too high. The methods' agreement is therefore also counted without it."}], "members": [{"member": "Cl", "note": "Its own record lists a doubt. Its barrier counts from a state that already has one of the new bonds, so its saddle is only the later part's. Its saddle is very loose, or another motion's.", "r²SCAN+rVV10": -1.51, "HSE06-D3(BJ)": -1.65, "rev-vdW-DF2": -1.27, "RPBE": -0.56, "ωB97M-V on a cluster": -1.34}, {"member": "H", "note": "Its own record lists a doubt. In its adsorbed state a bond of the gas is already over 20% longer.", "r²SCAN+rVV10": -1.33, "CCSD(T) on a cluster": -1.04, "HSE06-D3(BJ)": -1.36, "rev-vdW-DF2": -1.12, "RPBE": -0.57, "ωB97M-V on a cluster": -1.01}, {"member": "none", "note": "A path with no barrier was found."}], "agreement": {"margin": 0.03, "all methods but RPBE and ωB97M-V on a cluster and CCSD(T) on a cluster": {"on_each_member's_sign": {"agree": 2, "disagree": 0}, "on_each_pair's_order": {"agree": 1, "disagree": 0}}, "all methods": {"on_each_member's_sign": {"agree": 2, "disagree": 0}, "on_each_pair's_order": {"agree": 0, "disagree": 0, "too_close_to_tell": 1}}, "HSE06-D3(BJ) against r²SCAN+rVV10": {"on_each_member's_sign": {"agree": 2, "disagree": 0}, "on_each_pair's_order": {"agree": 1, "disagree": 0}, "mean_difference": -0.085, "mean_absolute_difference_as_percent_of_the_mean_size": 6.0, "mean_absolute_difference_in_changes_between_members_as_percent_of_their_mean_size": 61.1}, "rev-vdW-DF2 against r²SCAN+rVV10": {"on_each_member's_sign": {"agree": 2, "disagree": 0}, "on_each_pair's_order": {"agree": 1, "disagree": 0}, "mean_difference": 0.225, "mean_absolute_difference_as_percent_of_the_mean_size": 15.8, "mean_absolute_difference_in_changes_between_members_as_percent_of_their_mean_size": 16.7}, "RPBE against r²SCAN+rVV10": {"on_each_member's_sign": {"agree": 2, "disagree": 0}, "on_each_pair's_order": {"agree": 0, "disagree": 0, "too_close_to_tell": 1}, "mean_difference": 0.855, "mean_absolute_difference_as_percent_of_the_mean_size": 60.2, "mean_absolute_difference_in_changes_between_members_as_percent_of_their_mean_size": 105.6}, "ωB97M-V on a cluster against r²SCAN+rVV10": {"on_each_member's_sign": {"agree": 2, "disagree": 0}, "on_each_pair's_order": {"agree": 1, "disagree": 0}, "mean_difference": 0.245, "mean_absolute_difference_as_percent_of_the_mean_size": 17.3, "mean_absolute_difference_in_changes_between_members_as_percent_of_their_mean_size": 83.3}}}, {"quantity": "the reaction energy, in eV", "methods_and_checks": [{"for": ["Cl", "H"], "about": "Plane-wave PAW DFT on slabs in the DFT code, with no zero-point terms. A learned potential proposed the structures, r²SCAN+rVV10 converged them, and any other method is a single point on those. This sort of step missed our check against measurements. Against the measured activation energy of acetylene's sticking on Si(001), with zero-point terms added and the lowest of our mechanisms, r²SCAN+rVV10 was 0.50 eV too low (311% of its size). On the same structures the error was 0.48 eV (302%) in HSE06-D3(BJ), 0.41 eV (255%) in rev-vdW-DF2, 0.01 eV (6%) in RPBE. An apparent activation energy of sticking is only a rough measure of the saddle's energy from the gas. RPBE has no dispersion term, so can put a state that dispersion binds, as it does a large adsorbed molecule, far too high. The methods' agreement is therefore also counted without it. A value “on a cluster” is a hybrid's on the slab, corrected to the named method on a cluster that is cut from it, and so isn't independent of that hybrid's."}, {"for": ["none"], "about": "Plane-wave PAW DFT on slabs in the DFT code, with no zero-point terms. A learned potential proposed the structures, r²SCAN+rVV10 converged them, and any other method is a single point on those. This sort of step missed our check against measurements. Against the measured activation energy of acetylene's sticking on Si(001), with zero-point terms added and the lowest of our mechanisms, r²SCAN+rVV10 was 0.50 eV too low (311% of its size). On the same structures the error was 0.48 eV (302%) in HSE06-D3(BJ), 0.41 eV (255%) in rev-vdW-DF2, 0.01 eV (6%) in RPBE. An apparent activation energy of sticking is only a rough measure of the saddle's energy from the gas. RPBE has no dispersion term, so can put a state that dispersion binds, as it does a large adsorbed molecule, far too high. The methods' agreement is therefore also counted without it."}], "members": [{"member": "Cl", "note": "Its own record lists a doubt. Its barrier counts from a state that already has one of the new bonds, so its saddle is only the later part's.", "r²SCAN+rVV10": -2.63, "HSE06-D3(BJ)": -2.64, "rev-vdW-DF2": -2.15, "RPBE": -1.36, "ωB97M-V on a cluster": -2.26}, {"member": "H", "note": "Its own record lists a doubt. In its adsorbed state a bond of the gas is already over 20% longer.", "r²SCAN+rVV10": -2.84, "CCSD(T) on a cluster": -2.63, "HSE06-D3(BJ)": -2.86, "rev-vdW-DF2": -2.38, "RPBE": -1.85, "ωB97M-V on a cluster": -2.49}, {"member": "none", "r²SCAN+rVV10": -2.67, "HSE06-D3(BJ)": -2.68, "rev-vdW-DF2": -2.22, "RPBE": -1.71}], "agreement": {"margin": 0.03, "all methods but RPBE and ωB97M-V on a cluster and CCSD(T) on a cluster": {"on_each_member's_sign": {"agree": 3, "disagree": 0}, "on_each_pair's_order": {"agree": 3, "disagree": 0}}, "all methods": {"on_each_member's_sign": {"agree": 3, "disagree": 0}, "on_each_pair's_order": {"agree": 3, "disagree": 0}}, "HSE06-D3(BJ) against r²SCAN+rVV10": {"on_each_member's_sign": {"agree": 3, "disagree": 0}, "on_each_pair's_order": {"agree": 3, "disagree": 0}, "mean_difference": -0.0133, "mean_absolute_difference_as_percent_of_the_mean_size": 0.5, "mean_absolute_difference_in_changes_between_members_as_percent_of_their_mean_size": 4.8}, "rev-vdW-DF2 against r²SCAN+rVV10": {"on_each_member's_sign": {"agree": 3, "disagree": 0}, "on_each_pair's_order": {"agree": 3, "disagree": 0}, "mean_difference": 0.463, "mean_absolute_difference_as_percent_of_the_mean_size": 17.1, "mean_absolute_difference_in_changes_between_members_as_percent_of_their_mean_size": 14.3}, "RPBE against r²SCAN+rVV10": {"on_each_member's_sign": {"agree": 3, "disagree": 0}, "on_each_pair's_order": {"agree": 3, "disagree": 0}, "mean_difference": 1.07, "mean_absolute_difference_as_percent_of_the_mean_size": 39.6, "mean_absolute_difference_in_changes_between_members_as_percent_of_their_mean_size": 147.6}, "ωB97M-V on a cluster against r²SCAN+rVV10": {"on_each_member's_sign": {"agree": 2, "disagree": 0}, "on_each_pair's_order": {"agree": 1, "disagree": 0}, "mean_difference": 0.36, "mean_absolute_difference_as_percent_of_the_mean_size": 13.2, "mean_absolute_difference_in_changes_between_members_as_percent_of_their_mean_size": 9.5}}}]}